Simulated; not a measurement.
{"formula": "Fr2CrI4", "space_group": "I4/mmm", "property": "magnetic ordering temperature, exchange couplings and magnons", "method": {"name": "r²SCAN linear response, with a classical Monte Carlo", "program": "The DFT code and UppASD 6.0.2"}, "notes": ["These values belong to the calculated collinear order, which may well not be the real one, and another order would have others.", "The spins are turned slightly, with all the electrons free to relax, and the energy is mapped on E = −Σ J e·e over pairs of unit vectors, so a positive J favours parallel spins.", "The response leaves out the U with which the crystal was relaxed.", "The Curie–Weiss temperature is much rougher than an ordering temperature, and can have the wrong sign where couplings compete.", "A coupling's neighbours are the number of such pairs that an atom of its first site has, on average.", "The values leave out spin–orbit coupling.", "The remaining notes are on the crystal's structure and ground state.", "Nearly all the compounds of Fr from which the hull is built are copies of like elements' compounds, so a missing competing phase is likelier than usual.", "r²SCAN+U+rVV10 can choose the wrong magnetic order, or give one to a crystal that really has none."], "caution": "Some of these results are doubtful; see the notes after them.", "values": {"curie_temperature_K": 321, "mean_field_temperature_K": 639, "curie_weiss_temperature_K": 639, "model_keeps_the_order": true, "magnon_bandwidth_meV": 159, "spin_wave_stiffness_meV_Å2": 202, "exchange_stiffness_pJ_per_m": 1.0, "mean_spins_with_what_they_induce_μB": {"Cr": 4.0}, "chief_couplings": [{"pair": "Cr–Cr", "distance_Å": 5.81, "neighbours": 4, "J_meV": 39.6}, {"pair": "Cr–Cr", "distance_Å": 8.21, "neighbours": 4, "J_meV": 0.9}, {"pair": "Cr–Cr", "distance_Å": 10.21, "neighbours": 8, "J_meV": 0.08}, {"pair": "Cr–Cr", "distance_Å": 11.61, "neighbours": 4, "J_meV": 0.6}]}, "structure": {"cell": {"a": 5.805, "c": 18.706}, "sites": [["Fr", "4e", 0, 0, 0.3588], ["Cr", "2a", 0, 0, 0], ["I", "4c", 0, 0.5, 0], ["I", "4e", 0, 0, 0.1512]], "relaxed_in": "r²SCAN+U+rVV10 (U = 1 eV on Cr)", "starting_structure": "a guess, made by putting other elements into another crystal's structure, with its cell estimated from like compounds, by learned potentials and a fit to DFT's volumes"}, "ground_state": {"method": "r²SCAN+U+rVV10", "program": "dft", "energy_above_hull_meV_per_atom": 21, "magnetic_order": "ferromagnetic", "kind_of_order_is_decided_in_this_method": false}, "notes_on_the_results": {"notes": ["An oxide or a halide without a gap is often a false metal, whose couplings can be far from the real crystal's.", "In this calculation it is a metal.", "All of one atom's couplings add up to: Cr +165 meV. The model fades them out between 12 and 24 Å, and each sum is of the faded ones, though the chief couplings are given whole.", "In the model this order is stable against every small turn, so no spiral, canting or other order lies lower.", "In one direction its order has next to no stiffness, since its layers or chains are hardly coupled or since couplings cancel, and a lone layer or chain of such spins never quite orders. So the Monte Carlo's figure is only an estimate: the temperature at which the order spreads across the finite sample that was simulated, or across one of its layers. Whether and where the real crystal orders would depend on its anisotropy and on quantum fluctuations, which are left out.", "The magnons are from linear spin-wave theory without anisotropy. Their stiffness is the geometric mean of three principal values that run from 15 to 730 meV Å². The higher magnons would be broadened by the electrons' spin flips.", "The response is on a k-mesh of 432 points, with a smearing of 0.1 eV.", "A metal's distant couplings converge slowly. In our test on 142 metals of up to 16 atoms, by the force theorem, a k-mesh 1.5 times as fine, with the couplings faded out by 36 Å, changed the mean-field temperature by a median 1%. It changed those stiffnesses and magnon speeds that we would give as values by a median 3%, and one in ten by over 14%, and it reversed the order's stability against small turns in 9 of the metals.", "The remaining notes are on the crystal's structure and ground state.", "The magnetic order is undecided, since the lowest states are too close to rank with confidence.", "The Cr ions lie on a symmetry axis and, by a rough count from the net moment, may have their d level partly filled, and no run started from a Jahn–Teller distortion that alternates from ion to ion. So r²SCAN+U+rVV10 could have missed a gap that needs such a distortion, or an order of the orbitals or charges.", "The crystal comes out as a metal with its U, which suits insulators: a U favours moments, and an order of charges or orbitals that would open a gap can be missed."]}, "run_times": {"this_property": ["r²SCAN single point (7 atoms, 75 k-points, spin-polarised, light settings): 31 s on 4 vCPUs (Intel Xeon).", "r²SCAN single point with exchange couplings (7 atoms, 432 k-points, spin-polarised): 12 min on 4 vCPUs (Intel Xeon).", "UppASD, classical Heisenberg Monte Carlo temperature scan with the model's ground state and spin waves (1 spin and 93 couplings per cell, supercells of some thousands of spins): 2.6 min on 2 vCPUs (AMD EPYC).", "Together these used 56 vCPU-minutes."]}}